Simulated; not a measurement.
{"material": "amorphous Tb₀.₆Si₀.₄O₁.₇ on 4H-SiC", "family": "amorphous insulators on GaN and silicon carbide", "design": {"channel": "4H-SiC", "host": "Tb", "guest": "Si", "share": 0.4, "nitrogen": 0}, "what": "one periodic stack of amorphous Tb₀.₆Si₀.₄O₁.₇ and 4H-SiC(0001), with two interfaces", "formula": "Tb22C120H24O75Si135", "method": "Quenched from the melt with the learned potential PET-MAD, and partly relaxed in r²SCAN (our DFT code) with the channel's inner planes held. The barriers use this stack's line-up, HSE06 edges for the channel, and dielectric-dependent PBE0 edges for the vibrating glass. The channel is two mirrored halves, whose backs are capped with hydrogen and face each other across a gap.", "check_against_measurements": {"summary": "Barriers for holes were compared with 18 photoemission values from three groups, mostly of simple oxides on GaN. A change of insulator within one group's values was 0.63 eV off, against 1.03 eV for predicting no change, but among the metal oxides alone it was hardly better than predicting no change. Barriers for electrons failed the same check (1.6 eV off, no better than no change), and oxynitrides, the interface's own dipole and the other properties are unchecked.", "properties": {"barrier for holes": {"bar": "missed, with an error in a change of 0.63 eV, where 0.5 was allowed and predicting no change gives 1.03", "least_change_taken_as_resolved": "0.65 eV"}}, "failed": {"barrier for electrons": "an error in a change of 1.63 eV, against a bar of 0.50 and 1.60 for predicting no change"}}, "known_limit": "Against 12 measured cases on GaN and SiC, ten of this method's conduction edges were within about 0.8 eV, as often high as low. MgO's was about 3 eV too low, and that of an oxide of Al and Ti 1.5 eV too high. So a change in the barrier for electrons between insulators was no better than predicting none. Where our DFT code holds a lanthanide's 4f shell in the core, it uses pslibrary's PAW files with an added f projector. That projector was set by agreement with VASP, so a repeat in VASP isn't wholly independent.", "caveats": ["The learned potential treated Tb as Y. DFT has Tb with its 4f shell in the core, so the edges leave out any 4f levels.", "By our own rule, a cell is partly crystallised if its cations' strongest Bragg peak is over half a perfect crystal's. Glassy ones have 0.15 to 0.4 of it, and some lie between.", "The hybrid's gaps of these glasses can miss those of real films by about 2 eV either way. Silica's is 9.9 eV against a measured 8.9 (Afanas'ev and Stesmans, 2000), and MgO's barriers on GaN are 2.3 eV for holes and 0.1 for electrons, against a measured 1.2 and 2.8 (Supardan and colleagues, 2019)."], "quench_ps": 13.8, "partly_crystallised": false, "strongest_bragg_peak_of_the_cations": 0.341, "barriers_ev": {"electrons": 1.056, "holes": 2.419}, "r2scan_gap_at_one_k_point_ev": 2.822, "largest_force_left_ev_angstrom": 0.118, "structure_from_learned_potential": {"lattice_angstrom": [[9.228, 5.328, 0.0], [-9.228, 5.328, 0.0], [0.0, 0.0, 44.94]], "sites_fractional": [["Si", 0.9976, 0.5011, 0.6084], ["Si", 0.1679, 0.8373, 0.6118], ["Si", 0.9965, 0.0005, 0.6105], ["Si", 0.1697, 0.3352, 0.6092], ["Si", 0.3353, 0.6662, 0.6096], ["Si", 0.3326, 0.1675, 0.611], ["Si", 0.4987, 0.5029, 0.6079], ["Si", 0.6641, 0.8373, 0.6097], ["Si", 0.4978, 0.0028, 0.6098], ["Si", 0.6728, 0.3397, 0.6096], ["Si", 0.8375, 0.67, 0.6085], ["Si", 0.8322, 0.1675, 0.6121], ["C", 0.1681, 0.6689, 0.5971], ["C", 0.3316, 0.0024, 0.5961], ["C", 0.1664, 0.1676, 0.5964], ["C", 0.3329, 0.501, 0.5945], ["C", 0.4976, 0.8344, 0.5956], ["C", 0.5015, 0.335, 0.5969], ["C", 0.6683, 0.67, 0.5963], ["C", 0.8314, 0.0026, 0.5963], ["C", 0.6685, 0.1706, 0.5966], ["C", 0.8342, 0.5032, 0.5942], ["C", 0.0018, 0.8363, 0.596], ["C", 0.0004, 0.3334, 0.5969], ["Si", 0.1673, 0.6676, 0.5542], ["Si", 0.3325, 0.0003, 0.5541], ["Si", 0.1666, 0.1665, 0.5541], ["Si", 0.3329, 0.5001, 0.553], ["Si", 0.4993, 0.8335, 0.5538], ["Si", 0.5001, 0.3329, 0.554], ["Si", 0.6672, 0.6676, 0.5537], ["Si", 0.8329, 0.0008, 0.5542], ["Si", 0.6673, 0.1674, 0.5542], ["Si", 0.8333, 0.5004, 0.553], ["Si", 0.0007, 0.834, 0.554], ["Si", 0.9997, 0.3327, 0.5541], ["C", 0.1667, 0.5, 0.5399], ["C", 0.3333, 0.8333, 0.5399], ["C", 0.1667, 1.0, 0.5399], ["C", 0.3333, 0.3333, 0.5399], ["C", 0.5, 0.6667, 0.5399], ["C", 0.5, 0.1667, 0.5399], ["C", 0.6667, 0.5, 0.5399], ["C", 0.8333, 0.8333, 0.5399], ["C", 0.6667, 1.0, 0.5399], ["C", 0.8333, 0.3333, 0.5399], ["C", 0.0, 0.6667, 0.5399], ["C", 0.0, 0.1667, 0.5399], ["Si", 0.1667, 0.5, 0.4977], ["Si", 0.3333, 0.8333, 0.4977], ["Si", 0.1667, 1.0, 0.4977], ["Si", 0.3333, 0.3333, 0.4977], ["Si", 0.5, 0.6667, 0.4977], ["Si", 0.5, 0.1667, 0.4977], ["Si", 0.6667, 0.5, 0.4977], ["Si", 0.8333, 0.8333, 0.4977], ["Si", 0.6667, 1.0, 0.4977], ["Si", 0.8333, 0.3333, 0.4977], ["Si", 0.0, 0.6667, 0.4977], ["Si", 0.0, 0.1667, 0.4977], ["C", 0.1667, 0.6667, 0.4837], ["C", 0.3333, 0.0, 0.4837], ["C", 0.1667, 0.1667, 0.4837], ["C", 0.3333, 0.5, 0.4837], ["C", 0.5, 0.8333, 0.4837], ["C", 0.5, 0.3333, 0.4837], ["C", 0.6667, 0.6667, 0.4837], ["C", 0.8333, 0.0, 0.4837], ["C", 0.6667, 0.1667, 0.4837], ["C", 0.8333, 0.5, 0.4837], ["C", 0.0, 0.8333, 0.4837], ["C", 0.0, 0.3333, 0.4837], ["Si", 0.1667, 0.6667, 0.4417], ["Si", 0.3333, 0.0, 0.4417], ["Si", 0.1667, 0.1667, 0.4417], ["Si", 0.3333, 0.5, 0.4417], ["Si", 0.5, 0.8333, 0.4417], ["Si", 0.5, 0.3333, 0.4417], ["Si", 0.6667, 0.6667, 0.4417], ["Si", 0.8333, 0.0, 0.4417], ["Si", 0.6667, 0.1667, 0.4417], ["Si", 0.8333, 0.5, 0.4417], ["Si", 0.0, 0.8333, 0.4417], ["Si", 0.0, 0.3333, 0.4417], ["C", 1.0, 0.5, 0.4278], ["C", 0.1667, 0.8333, 0.4278], ["C", 0.0, 0.0, 0.4278], ["C", 0.1667, 0.3333, 0.4278], ["C", 0.3333, 0.6667, 0.4278], ["C", 0.3333, 0.1667, 0.4278], ["C", 0.5, 0.5, 0.4278], ["C", 0.6667, 0.8333, 0.4278], ["C", 0.5, 1.0, 0.4278], ["C", 0.6667, 0.3333, 0.4278], ["C", 0.8333, 0.6667, 0.4278], ["C", 0.8333, 0.1667, 0.4278], ["Si", 1.0, 0.5, 0.3857], ["Si", 0.1667, 0.8333, 0.3857], ["Si", 0.0, 0.0, 0.3857], ["Si", 0.1667, 0.3333, 0.3857], ["Si", 0.3333, 0.6667, 0.3857], ["Si", 0.3333, 0.1667, 0.3857], ["Si", 0.5, 0.5, 0.3857], ["Si", 0.6667, 0.8333, 0.3857], ["Si", 0.5, 1.0, 0.3857], ["Si", 0.6667, 0.3333, 0.3857], ["Si", 0.8333, 0.6667, 0.3857], ["Si", 0.8333, 0.1667, 0.3857], ["C", 0.1667, 0.6667, 0.3716], ["C", 0.3333, 0.0, 0.3716], ["C", 0.1667, 0.1667, 0.3716], ["C", 0.3333, 0.5, 0.3716], ["C", 0.5, 0.8333, 0.3716], ["C", 0.5, 0.3333, 0.3716], ["C", 0.6667, 0.6667, 0.3716], ["C", 0.8333, 0.0, 0.3716], ["C", 0.6667, 0.1667, 0.3716], ["C", 0.8333, 0.5, 0.3716], ["C", 0.0, 0.8333, 0.3716], ["C", 0.0, 0.3333, 0.3716], ["H", 0.1667, 0.6667, 0.3478], ["H", 0.3333, 0.0, 0.3478], ["H", 0.1667, 0.1667, 0.3478], ["H", 0.3333, 0.5, 0.3478], ["H", 0.5, 0.8333, 0.3478], ["H", 0.5, 0.3333, 0.3478], ["H", 0.6667, 0.6667, 0.3478], ["H", 0.8333, 0.0, 0.3478], ["H", 0.6667, 0.1667, 0.3478], ["H", 0.8333, 0.5, 0.3478], ["H", 0.0, 0.8333, 0.3478], ["H", 0.0, 0.3333, 0.3478], ["Si", 0.0022, 0.503, 0.9986], ["Si", 0.1679, 0.8457, 0.9977], ["Si", 0.0056, 0.0066, 0.998], ["Si", 0.1707, 0.341, 0.9997], ["Si", 0.3353, 0.6722, 0.0012], ["Si", 0.3455, 0.1776, 0.0002], ["Si", 0.501, 0.5057, 0.0034], ["Si", 0.6675, 0.837, 0.9977], ["Si", 0.4996, 0.0028, 0.0017], ["Si", 0.6706, 0.3349, 0.0018], ["Si", 0.8309, 0.6674, 0.9986], ["Si", 0.8346, 0.1708, 0.9989], ["C", 0.1675, 0.6751, 0.0121], ["C", 0.3327, 0.0055, 0.0141], ["C", 0.1727, 0.1736, 0.0123], ["C", 0.3326, 0.5036, 0.0156], ["C", 0.5029, 0.8361, 0.0142], ["C", 0.506, 0.3406, 0.0154], ["C", 0.669, 0.6726, 0.0138], ["C", 0.8363, 0.0032, 0.012], ["C", 0.6693, 0.1684, 0.0151], ["C", 0.8368, 0.5039, 0.0136], ["C", 0.9993, 0.8368, 0.0125], ["C", 0.0027, 0.3368, 0.0132], ["Si", 0.1665, 0.6688, 0.0553], ["Si", 0.3323, 0.0004, 0.056], ["Si", 0.1675, 0.1678, 0.0554], ["Si", 0.3326, 0.5002, 0.0569], ["Si", 0.501, 0.8336, 0.0561], ["Si", 0.5009, 0.3341, 0.0569], ["Si", 0.6677, 0.6685, 0.056], ["Si", 0.8337, 0.0002, 0.055], ["Si", 0.6676, 0.1669, 0.0564], ["Si", 0.8343, 0.5009, 0.0558], ["Si", 0.9998, 0.8339, 0.0552], ["Si", 0.0004, 0.3339, 0.0556], ["C", 0.1667, 0.5, 0.0699], ["C", 0.3333, 0.8333, 0.0699], ["C", 0.1667, 1.0, 0.0699], ["C", 0.3333, 0.3333, 0.0699], ["C", 0.5, 0.6667, 0.0699], ["C", 0.5, 0.1667, 0.0699], ["C", 0.6667, 0.5, 0.0699], ["C", 0.8333, 0.8333, 0.0699], ["C", 0.6667, 1.0, 0.0699], ["C", 0.8333, 0.3333, 0.0699], ["C", 0.0, 0.6667, 0.0699], ["C", 0.0, 0.1667, 0.0699], ["Si", 0.1667, 0.5, 0.1121], ["Si", 0.3333, 0.8333, 0.1121], ["Si", 0.1667, 1.0, 0.1121], ["Si", 0.3333, 0.3333, 0.1121], ["Si", 0.5, 0.6667, 0.1121], ["Si", 0.5, 0.1667, 0.1121], ["Si", 0.6667, 0.5, 0.1121], ["Si", 0.8333, 0.8333, 0.1121], ["Si", 0.6667, 1.0, 0.1121], ["Si", 0.8333, 0.3333, 0.1121], ["Si", 0.0, 0.6667, 0.1121], ["Si", 0.0, 0.1667, 0.1121], ["C", 0.1667, 0.6667, 0.1261], ["C", 0.3333, 0.0, 0.1261], ["C", 0.1667, 0.1667, 0.1261], ["C", 0.3333, 0.5, 0.1261], ["C", 0.5, 0.8333, 0.1261], ["C", 0.5, 0.3333, 0.1261], ["C", 0.6667, 0.6667, 0.1261], ["C", 0.8333, 0.0, 0.1261], ["C", 0.6667, 0.1667, 0.1261], ["C", 0.8333, 0.5, 0.1261], ["C", 0.0, 0.8333, 0.1261], ["C", 0.0, 0.3333, 0.1261], ["Si", 0.1667, 0.6667, 0.1681], ["Si", 0.3333, 0.0, 0.1681], ["Si", 0.1667, 0.1667, 0.1681], ["Si", 0.3333, 0.5, 0.1681], ["Si", 0.5, 0.8333, 0.1681], ["Si", 0.5, 0.3333, 0.1681], ["Si", 0.6667, 0.6667, 0.1681], ["Si", 0.8333, 0.0, 0.1681], ["Si", 0.6667, 0.1667, 0.1681], ["Si", 0.8333, 0.5, 0.1681], ["Si", 0.0, 0.8333, 0.1681], ["Si", 0.0, 0.3333, 0.1681], ["C", 1.0, 0.5, 0.182], ["C", 0.1667, 0.8333, 0.182], ["C", 0.0, 0.0, 0.182], ["C", 0.1667, 0.3333, 0.182], ["C", 0.3333, 0.6667, 0.182], ["C", 0.3333, 0.1667, 0.182], ["C", 0.5, 0.5, 0.182], ["C", 0.6667, 0.8333, 0.182], ["C", 0.5, 1.0, 0.182], ["C", 0.6667, 0.3333, 0.182], ["C", 0.8333, 0.6667, 0.182], ["C", 0.8333, 0.1667, 0.182], ["Si", 1.0, 0.5, 0.2241], ["Si", 0.1667, 0.8333, 0.2241], ["Si", 0.0, 0.0, 0.2241], ["Si", 0.1667, 0.3333, 0.2241], ["Si", 0.3333, 0.6667, 0.2241], ["Si", 0.3333, 0.1667, 0.2241], ["Si", 0.5, 0.5, 0.2241], ["Si", 0.6667, 0.8333, 0.2241], ["Si", 0.5, 1.0, 0.2241], ["Si", 0.6667, 0.3333, 0.2241], ["Si", 0.8333, 0.6667, 0.2241], ["Si", 0.8333, 0.1667, 0.2241], ["C", 0.1667, 0.6667, 0.2381], ["C", 0.3333, 0.0, 0.2381], ["C", 0.1667, 0.1667, 0.2381], ["C", 0.3333, 0.5, 0.2381], ["C", 0.5, 0.8333, 0.2381], ["C", 0.5, 0.3333, 0.2381], ["C", 0.6667, 0.6667, 0.2381], ["C", 0.8333, 0.0, 0.2381], ["C", 0.6667, 0.1667, 0.2381], ["C", 0.8333, 0.5, 0.2381], ["C", 0.0, 0.8333, 0.2381], ["C", 0.0, 0.3333, 0.2381], ["H", 0.1667, 0.6667, 0.2619], ["H", 0.3333, 0.0, 0.2619], ["H", 0.1667, 0.1667, 0.2619], ["H", 0.3333, 0.5, 0.2619], ["H", 0.5, 0.8333, 0.2619], ["H", 0.5, 0.3333, 0.2619], ["H", 0.6667, 0.6667, 0.2619], ["H", 0.8333, 0.0, 0.2619], ["H", 0.6667, 0.1667, 0.2619], ["H", 0.8333, 0.5, 0.2619], ["H", 0.0, 0.8333, 0.2619], ["H", 0.0, 0.3333, 0.2619], ["Tb", 0.9788, 0.3218, 0.9257], ["Tb", 0.8788, 0.5042, 0.8252], ["O", 0.6958, 0.369, 0.6469], ["O", 0.7339, 0.88, 0.7035], ["Tb", 0.8649, 0.1454, 0.8584], ["O", 0.4807, 0.5067, 0.6446], ["O", 0.7838, 0.6621, 0.8342], ["O", 0.3345, 0.3194, 0.8598], ["Tb", 0.9841, 0.6469, 0.9304], ["Tb", 0.211, 0.7133, 0.6842], ["Tb", 0.9764, 0.8295, 0.8651], ["O", 0.0442, 0.6875, 0.8484], ["Tb", 0.2866, 0.3352, 0.7331], ["Si", 0.0751, 0.2423, 0.7917], ["Si", 0.1803, 0.5638, 0.7693], ["O", 0.0306, 0.0217, 0.9615], ["O", 0.209, 0.4972, 0.6912], ["O", 0.5298, 0.1509, 0.9173], ["Tb", 0.5056, 0.3157, 0.6804], ["O", 0.6508, 0.375, 0.7994], ["O", 0.1292, 0.6099, 0.7396], ["O", 0.6617, 0.8339, 0.9607], ["O", 0.6407, 0.9641, 0.8478], ["O", 0.0518, 0.0803, 0.8602], ["Si", 0.6928, 0.2299, 0.7324], ["O", 0.8444, 0.4192, 0.908], ["O", 0.7858, 0.6176, 0.8967], ["O", 0.1057, 0.5988, 0.797], ["O", 0.2367, 0.1012, 0.9163], ["O", 0.4906, 0.0015, 0.9666], ["O", 0.6296, 0.3761, 0.8658], ["O", 0.4172, 0.8701, 0.7038], ["Tb", 0.3892, 0.147, 0.8783], ["O", 0.832, 0.17, 0.649], ["O", 0.5479, 0.6778, 0.811], ["O", 0.2375, 0.9523, 0.7742], ["O", 0.7204, 0.5251, 0.6906], ["O", 0.4829, 0.5102, 0.9668], ["O", 0.0867, 0.3197, 0.8818], ["Si", 0.655, 0.4407, 0.7668], ["O", 0.3241, 0.1694, 0.7113], ["Tb", 0.9576, 0.66, 0.7337], ["Si", 0.5308, 0.8232, 0.8669], ["Si", 0.1096, 0.9867, 0.7807], ["O", 0.6009, 0.7245, 0.8762], ["O", 0.9522, 0.5375, 0.6932], ["O", 0.3551, 0.7377, 0.8557], ["Tb", 0.9932, 0.314, 0.6833], ["O", 0.4974, 0.0038, 0.6452], ["O", 0.9729, 0.4962, 0.6445], ["O", 0.8107, 0.2784, 0.8321], ["Tb", 0.6427, 0.6543, 0.929], ["O", 0.4032, 0.5481, 0.9178], ["O", 0.424, 0.4786, 0.6938], ["Si", 0.7116, 0.4398, 0.897], ["O", 0.0016, 0.4973, 0.9624], ["O", 0.4096, 0.0744, 0.8328], ["O", 0.9724, 0.9053, 0.7573], ["Tb", 0.8607, 0.0241, 0.7386], ["O", 0.0016, 0.8546, 0.9149], ["Si", 0.3235, 0.4943, 0.6657], ["Tb", 0.6266, 0.9946, 0.6794], ["O", 0.9093, 0.1214, 0.7867], ["O", 0.5762, 0.4019, 0.9216], ["O", 0.0638, 0.1755, 0.7091], ["O", 0.1753, 0.6597, 0.9084], ["O", 0.1339, 0.8504, 0.7096], ["O", 0.8405, 0.658, 0.6458], ["Tb", 0.6349, 0.0135, 0.9337], ["O", 0.6546, 0.8487, 0.7673], ["O", 0.1892, 0.352, 0.6466], ["O", 0.1574, 0.8664, 0.9602], ["O", 0.1699, 0.1666, 0.7779], ["O", 0.6523, 0.8356, 0.6458], ["O", 0.3806, 0.2001, 0.9641], ["Tb", 0.555, 0.5347, 0.8473], ["O", 0.8341, 0.1735, 0.9627], ["O", 0.7565, 0.3957, 0.7445], ["O", 0.9926, 0.9978, 0.6462], ["Si", 0.2931, 0.78, 0.8876], ["O", 0.8125, 0.1305, 0.9035], ["Tb", 0.143, 0.0231, 0.6796], ["O", 0.1196, 0.2983, 0.8254], ["Si", 0.1195, 0.9781, 0.9371], ["O", 0.1336, 0.3843, 0.7687], ["O", 0.8168, 0.6575, 0.9623], ["O", 0.3363, 0.6537, 0.965], ["Si", 0.1621, 0.2576, 0.8593], ["O", 0.7792, 0.6148, 0.7679], ["Si", 0.5246, 0.2535, 0.9432], ["Tb", 0.7924, 0.7895, 0.7957], ["O", 0.3333, 0.1725, 0.6478], ["O", 0.169, 0.8399, 0.6481], ["Si", 0.3436, 0.5171, 0.9504], ["O", 0.3576, 0.6351, 0.7684], ["O", 0.5907, 0.1227, 0.7584], ["O", 0.4715, 0.8624, 0.8989], ["O", 0.8183, 0.1986, 0.7197], ["Si", 0.5024, 0.7627, 0.786], ["Tb", 0.6004, 0.1276, 0.8097], ["Tb", 0.3693, 0.0025, 0.7324], ["O", 0.0379, 0.9116, 0.8124], ["Si", 0.8397, 0.5189, 0.6652], ["O", 0.255, 0.9018, 0.8764], ["Tb", 0.6639, 0.6892, 0.6779], ["Tb", 0.2497, 0.8398, 0.8224], ["O", 0.5046, 0.4024, 0.7517], ["O", 0.4527, 0.8747, 0.798], ["O", 0.1914, 0.3694, 0.9617], ["O", 0.5865, 0.1847, 0.7034], ["O", 0.336, 0.6432, 0.647], ["O", 0.6625, 0.3211, 0.9657]]}, "structure_after_r2scan": {"lattice_angstrom": [[9.228, 5.328, 0.0], [-9.228, 5.328, 0.0], [0.0, 0.0, 44.94]], "sites_fractional": [["Si", 0.9976, 0.4999, 0.6082], ["Si", 0.1671, 0.8337, 0.6114], ["Si", 0.9951, 0.9973, 0.6106], ["Si", 0.1675, 0.3305, 0.6088], ["Si", 0.3341, 0.6616, 0.6097], ["Si", 0.3305, 0.163, 0.611], ["Si", 0.4964, 0.4982, 0.6079], ["Si", 0.6633, 0.8332, 0.6098], ["Si", 0.4969, 0.9995, 0.6099], ["Si", 0.6709, 0.3347, 0.6094], ["Si", 0.8356, 0.6653, 0.609], ["Si", 0.8304, 0.1637, 0.6119], ["C", 0.1682, 0.6662, 0.5969], ["C", 0.3309, 0.9991, 0.5959], ["C", 0.1649, 0.1638, 0.5962], ["C", 0.3314, 0.4971, 0.5944], ["C", 0.4967, 0.831, 0.5959], ["C", 0.5002, 0.3314, 0.597], ["C", 0.6669, 0.6659, 0.5965], ["C", 0.8304, 0.9991, 0.5962], ["C", 0.667, 0.1669, 0.5964], ["C", 0.8326, 0.4996, 0.5943], ["C", 1.0, 0.8324, 0.5963], ["C", 0.9991, 0.3312, 0.597], ["Si", 0.1675, 0.6672, 0.5542], ["Si", 0.3324, 0.9997, 0.5541], ["Si", 0.1662, 0.1657, 0.5541], ["Si", 0.3327, 0.4996, 0.553], ["Si", 0.499, 0.8328, 0.5539], ["Si", 0.4999, 0.3322, 0.5541], ["Si", 0.6671, 0.6669, 0.5539], ["Si", 0.8326, 0.0001, 0.5542], ["Si", 0.6669, 0.1667, 0.5542], ["Si", 0.8329, 0.4998, 0.553], ["Si", 0.0003, 0.8333, 0.5541], ["Si", 0.9994, 0.3322, 0.5542], ["C", 0.1667, 0.5, 0.5399], ["C", 0.3333, 0.8333, 0.5399], ["C", 0.1667, 1.0, 0.5399], ["C", 0.3333, 0.3333, 0.5399], ["C", 0.5, 0.6667, 0.5399], ["C", 0.5, 0.1667, 0.5399], ["C", 0.6667, 0.5, 0.5399], ["C", 0.8333, 0.8333, 0.5399], ["C", 0.6667, 1.0, 0.5399], ["C", 0.8333, 0.3333, 0.5399], ["C", 0.0, 0.6667, 0.5399], ["C", 0.0, 0.1667, 0.5399], ["Si", 0.1667, 0.5, 0.4977], ["Si", 0.3333, 0.8333, 0.4977], ["Si", 0.1667, 1.0, 0.4977], ["Si", 0.3333, 0.3333, 0.4977], ["Si", 0.5, 0.6667, 0.4977], ["Si", 0.5, 0.1667, 0.4977], ["Si", 0.6667, 0.5, 0.4977], ["Si", 0.8333, 0.8333, 0.4977], ["Si", 0.6667, 1.0, 0.4977], ["Si", 0.8333, 0.3333, 0.4977], ["Si", 0.0, 0.6667, 0.4977], ["Si", 0.0, 0.1667, 0.4977], ["C", 0.1667, 0.6667, 0.4837], ["C", 0.3333, 0.0, 0.4837], ["C", 0.1667, 0.1667, 0.4837], ["C", 0.3333, 0.5, 0.4837], ["C", 0.5, 0.8333, 0.4837], ["C", 0.5, 0.3333, 0.4837], ["C", 0.6667, 0.6667, 0.4837], ["C", 0.8333, 0.0, 0.4837], ["C", 0.6667, 0.1667, 0.4837], ["C", 0.8333, 0.5, 0.4837], ["C", 0.0, 0.8333, 0.4837], ["C", 0.0, 0.3333, 0.4837], ["Si", 0.1667, 0.6667, 0.4417], ["Si", 0.3333, 0.0, 0.4417], ["Si", 0.1667, 0.1667, 0.4417], ["Si", 0.3333, 0.5, 0.4417], ["Si", 0.5, 0.8333, 0.4417], ["Si", 0.5, 0.3333, 0.4417], ["Si", 0.6667, 0.6667, 0.4417], ["Si", 0.8333, 0.0, 0.4417], ["Si", 0.6667, 0.1667, 0.4417], ["Si", 0.8333, 0.5, 0.4417], ["Si", 0.0, 0.8333, 0.4417], ["Si", 0.0, 0.3333, 0.4417], ["C", 1.0, 0.5, 0.4278], ["C", 0.1667, 0.8333, 0.4278], ["C", 0.0, 0.0, 0.4278], ["C", 0.1667, 0.3333, 0.4278], ["C", 0.3333, 0.6667, 0.4278], ["C", 0.3333, 0.1667, 0.4278], ["C", 0.5, 0.5, 0.4278], ["C", 0.6667, 0.8333, 0.4278], ["C", 0.5, 1.0, 0.4278], ["C", 0.6667, 0.3333, 0.4278], ["C", 0.8333, 0.6667, 0.4278], ["C", 0.8333, 0.1667, 0.4278], ["Si", 1.0, 0.5, 0.3857], ["Si", 0.1667, 0.8333, 0.3857], ["Si", 0.0, 0.0, 0.3857], ["Si", 0.1667, 0.3333, 0.3857], ["Si", 0.3333, 0.6667, 0.3857], ["Si", 0.3333, 0.1667, 0.3857], ["Si", 0.5, 0.5, 0.3857], ["Si", 0.6667, 0.8333, 0.3857], ["Si", 0.5, 1.0, 0.3857], ["Si", 0.6667, 0.3333, 0.3857], ["Si", 0.8333, 0.6667, 0.3857], ["Si", 0.8333, 0.1667, 0.3857], ["C", 0.1667, 0.6667, 0.3716], ["C", 0.3333, 0.0, 0.3716], ["C", 0.1667, 0.1667, 0.3716], ["C", 0.3333, 0.5, 0.3716], ["C", 0.5, 0.8333, 0.3716], ["C", 0.5, 0.3333, 0.3716], ["C", 0.6667, 0.6667, 0.3716], ["C", 0.8333, 0.0, 0.3716], ["C", 0.6667, 0.1667, 0.3716], ["C", 0.8333, 0.5, 0.3716], ["C", 0.0, 0.8333, 0.3716], ["C", 0.0, 0.3333, 0.3716], ["H", 0.1667, 0.6667, 0.3478], ["H", 0.3333, 0.0, 0.3478], ["H", 0.1667, 0.1667, 0.3478], ["H", 0.3333, 0.5, 0.3478], ["H", 0.5, 0.8333, 0.3478], ["H", 0.5, 0.3333, 0.3478], ["H", 0.6667, 0.6667, 0.3478], ["H", 0.8333, 0.0, 0.3478], ["H", 0.6667, 0.1667, 0.3478], ["H", 0.8333, 0.5, 0.3478], ["H", 0.0, 0.8333, 0.3478], ["H", 0.0, 0.3333, 0.3478], ["Si", 0.0002, 0.4988, 0.9989], ["Si", 0.1656, 0.8406, 0.9979], ["Si", 0.0041, 0.0031, 0.9983], ["Si", 0.1693, 0.3377, 1.0], ["Si", 0.3346, 0.669, 0.0009], ["Si", 0.3431, 0.1739, 0.0001], ["Si", 0.4996, 0.5022, 0.0034], ["Si", 0.6666, 0.8338, 0.998], ["Si", 0.4982, 0.0008, 0.0016], ["Si", 0.6687, 0.3319, 0.0018], ["Si", 0.8292, 0.6635, 0.999], ["Si", 0.8331, 0.1674, 0.999], ["C", 0.1668, 0.6716, 0.012], ["C", 0.3309, 0.0022, 0.0141], ["C", 0.1712, 0.1707, 0.0123], ["C", 0.3319, 0.5013, 0.0156], ["C", 0.5016, 0.8341, 0.014], ["C", 0.5042, 0.3376, 0.0153], ["C", 0.6675, 0.6693, 0.0139], ["C", 0.8355, 0.0007, 0.0121], ["C", 0.6682, 0.1662, 0.0151], ["C", 0.8352, 0.5006, 0.0137], ["C", 0.9978, 0.8337, 0.0127], ["C", 0.0014, 0.3335, 0.0133], ["Si", 0.1664, 0.6681, 0.0552], ["Si", 0.332, 0.9999, 0.0559], ["Si", 0.1674, 0.1673, 0.0554], ["Si", 0.3324, 0.4998, 0.0568], ["Si", 0.5007, 0.8332, 0.0559], ["Si", 0.5007, 0.3337, 0.0567], ["Si", 0.6673, 0.6678, 0.056], ["Si", 0.8335, 0.9996, 0.0551], ["Si", 0.6674, 0.1664, 0.0563], ["Si", 0.8338, 0.5002, 0.0558], ["Si", 0.9994, 0.8332, 0.0552], ["Si", 0.0, 0.3331, 0.0556], ["C", 0.1667, 0.5, 0.0699], ["C", 0.3333, 0.8333, 0.0699], ["C", 0.1667, 1.0, 0.0699], ["C", 0.3333, 0.3333, 0.0699], ["C", 0.5, 0.6667, 0.0699], ["C", 0.5, 0.1667, 0.0699], ["C", 0.6667, 0.5, 0.0699], ["C", 0.8333, 0.8333, 0.0699], ["C", 0.6667, 1.0, 0.0699], ["C", 0.8333, 0.3333, 0.0699], ["C", 0.0, 0.6667, 0.0699], ["C", 0.0, 0.1667, 0.0699], ["Si", 0.1667, 0.5, 0.1121], ["Si", 0.3333, 0.8333, 0.1121], ["Si", 0.1667, 1.0, 0.1121], ["Si", 0.3333, 0.3333, 0.1121], ["Si", 0.5, 0.6667, 0.1121], ["Si", 0.5, 0.1667, 0.1121], ["Si", 0.6667, 0.5, 0.1121], ["Si", 0.8333, 0.8333, 0.1121], ["Si", 0.6667, 1.0, 0.1121], ["Si", 0.8333, 0.3333, 0.1121], ["Si", 0.0, 0.6667, 0.1121], ["Si", 0.0, 0.1667, 0.1121], ["C", 0.1667, 0.6667, 0.1261], ["C", 0.3333, 0.0, 0.1261], ["C", 0.1667, 0.1667, 0.1261], ["C", 0.3333, 0.5, 0.1261], ["C", 0.5, 0.8333, 0.1261], ["C", 0.5, 0.3333, 0.1261], ["C", 0.6667, 0.6667, 0.1261], ["C", 0.8333, 0.0, 0.1261], ["C", 0.6667, 0.1667, 0.1261], ["C", 0.8333, 0.5, 0.1261], ["C", 0.0, 0.8333, 0.1261], ["C", 0.0, 0.3333, 0.1261], ["Si", 0.1667, 0.6667, 0.1681], ["Si", 0.3333, 0.0, 0.1681], ["Si", 0.1667, 0.1667, 0.1681], ["Si", 0.3333, 0.5, 0.1681], ["Si", 0.5, 0.8333, 0.1681], ["Si", 0.5, 0.3333, 0.1681], ["Si", 0.6667, 0.6667, 0.1681], ["Si", 0.8333, 0.0, 0.1681], ["Si", 0.6667, 0.1667, 0.1681], ["Si", 0.8333, 0.5, 0.1681], ["Si", 0.0, 0.8333, 0.1681], ["Si", 0.0, 0.3333, 0.1681], ["C", 1.0, 0.5, 0.182], ["C", 0.1667, 0.8333, 0.182], ["C", 0.0, 0.0, 0.182], ["C", 0.1667, 0.3333, 0.182], ["C", 0.3333, 0.6667, 0.182], ["C", 0.3333, 0.1667, 0.182], ["C", 0.5, 0.5, 0.182], ["C", 0.6667, 0.8333, 0.182], ["C", 0.5, 1.0, 0.182], ["C", 0.6667, 0.3333, 0.182], ["C", 0.8333, 0.6667, 0.182], ["C", 0.8333, 0.1667, 0.182], ["Si", 1.0, 0.5, 0.2241], ["Si", 0.1667, 0.8333, 0.2241], ["Si", 0.0, 0.0, 0.2241], ["Si", 0.1667, 0.3333, 0.2241], ["Si", 0.3333, 0.6667, 0.2241], ["Si", 0.3333, 0.1667, 0.2241], ["Si", 0.5, 0.5, 0.2241], ["Si", 0.6667, 0.8333, 0.2241], ["Si", 0.5, 1.0, 0.2241], ["Si", 0.6667, 0.3333, 0.2241], ["Si", 0.8333, 0.6667, 0.2241], ["Si", 0.8333, 0.1667, 0.2241], ["C", 0.1667, 0.6667, 0.2381], ["C", 0.3333, 0.0, 0.2381], ["C", 0.1667, 0.1667, 0.2381], ["C", 0.3333, 0.5, 0.2381], ["C", 0.5, 0.8333, 0.2381], ["C", 0.5, 0.3333, 0.2381], ["C", 0.6667, 0.6667, 0.2381], ["C", 0.8333, 0.0, 0.2381], ["C", 0.6667, 0.1667, 0.2381], ["C", 0.8333, 0.5, 0.2381], ["C", 0.0, 0.8333, 0.2381], ["C", 0.0, 0.3333, 0.2381], ["H", 0.1667, 0.6667, 0.2619], ["H", 0.3333, 0.0, 0.2619], ["H", 0.1667, 0.1667, 0.2619], ["H", 0.3333, 0.5, 0.2619], ["H", 0.5, 0.8333, 0.2619], ["H", 0.5, 0.3333, 0.2619], ["H", 0.6667, 0.6667, 0.2619], ["H", 0.8333, 0.0, 0.2619], ["H", 0.6667, 0.1667, 0.2619], ["H", 0.8333, 0.5, 0.2619], ["H", 0.0, 0.8333, 0.2619], ["H", 0.0, 0.3333, 0.2619], ["Tb", 0.9779, 0.3125, 0.9254], ["Tb", 0.8602, 0.475, 0.8253], ["O", 0.6936, 0.359, 0.647], ["O", 0.7221, 0.8594, 0.7039], ["Tb", 0.8584, 0.1214, 0.8579], ["O", 0.4757, 0.4977, 0.6446], ["O", 0.7686, 0.6356, 0.8351], ["O", 0.327, 0.2922, 0.8601], ["Tb", 0.9767, 0.6326, 0.9306], ["Tb", 0.194, 0.688, 0.6831], ["Tb", 0.9642, 0.803, 0.8654], ["O", 0.029, 0.6552, 0.8497], ["Tb", 0.2752, 0.3137, 0.7336], ["Si", 0.0577, 0.206, 0.7925], ["Si", 0.158, 0.5257, 0.7699], ["O", 0.0279, 0.0151, 0.9617], ["O", 0.2042, 0.4797, 0.6913], ["O", 0.528, 0.1422, 0.9173], ["Tb", 0.4994, 0.2972, 0.6812], ["O", 0.6309, 0.3333, 0.7995], ["O", 0.1079, 0.5731, 0.7401], ["O", 0.661, 0.8281, 0.961], ["O", 0.6276, 0.943, 0.8477], ["O", 0.0461, 0.0536, 0.8607], ["Si", 0.6809, 0.1996, 0.7326], ["O", 0.8365, 0.4031, 0.9089], ["O", 0.7788, 0.6003, 0.8965], ["O", 0.0886, 0.5647, 0.7978], ["O", 0.2299, 0.0803, 0.9164], ["O", 0.49, 0.0035, 0.9665], ["O", 0.6264, 0.358, 0.8656], ["O", 0.4026, 0.8464, 0.7023], ["Tb", 0.3796, 0.1195, 0.8785], ["O", 0.8273, 0.1635, 0.6486], ["O", 0.5284, 0.6429, 0.8118], ["O", 0.225, 0.9219, 0.7742], ["O", 0.7244, 0.5167, 0.692], ["O", 0.4809, 0.505, 0.9667], ["O", 0.0826, 0.2962, 0.8818], ["Si", 0.6404, 0.4057, 0.7677], ["O", 0.3142, 0.1457, 0.7112], ["Tb", 0.9342, 0.622, 0.7331], ["Si", 0.5207, 0.8064, 0.868], ["Si", 0.0952, 0.9533, 0.7808], ["O", 0.5997, 0.7162, 0.8777], ["O", 0.9329, 0.4897, 0.6934], ["O", 0.3453, 0.7126, 0.8571], ["Tb", 0.9861, 0.2918, 0.6842], ["O", 0.4965, 0.0033, 0.6453], ["O", 0.9785, 0.5052, 0.6443], ["O", 0.8001, 0.2499, 0.8317], ["Tb", 0.6435, 0.647, 0.9297], ["O", 0.3998, 0.5373, 0.9174], ["O", 0.4151, 0.4558, 0.6937], ["Si", 0.704, 0.4218, 0.8971], ["O", 0.998, 0.4895, 0.9629], ["O", 0.3974, 0.0377, 0.8337], ["O", 0.9574, 0.871, 0.7575], ["Tb", 0.8504, 0.9968, 0.7393], ["O", 0.9859, 0.8397, 0.9159], ["Si", 0.3184, 0.48, 0.6655], ["Tb", 0.6192, 0.9785, 0.6794], ["O", 0.8913, 0.0795, 0.7895], ["O", 0.5696, 0.3902, 0.9213], ["O", 0.055, 0.1523, 0.71], ["O", 0.1661, 0.6305, 0.9092], ["O", 0.1133, 0.8174, 0.7089], ["O", 0.8339, 0.6466, 0.6464], ["Tb", 0.632, 0.002, 0.9341], ["O", 0.6335, 0.8083, 0.7669], ["O", 0.1847, 0.3412, 0.6462], ["O", 0.1506, 0.8548, 0.9603], ["O", 0.153, 0.133, 0.778], ["O", 0.6506, 0.8273, 0.6459], ["O", 0.3762, 0.1944, 0.964], ["Tb", 0.5419, 0.5159, 0.8503], ["O", 0.8312, 0.1662, 0.9627], ["O", 0.7441, 0.364, 0.7451], ["O", 0.9891, 0.9955, 0.6462], ["Si", 0.2804, 0.7541, 0.8885], ["O", 0.8078, 0.119, 0.903], ["Tb", 0.1368, 0.0014, 0.6788], ["O", 0.109, 0.2673, 0.8256], ["Si", 0.1091, 0.9626, 0.9375], ["O", 0.1062, 0.3447, 0.7691], ["O", 0.8133, 0.6492, 0.9628], ["O", 0.3374, 0.6493, 0.9646], ["Si", 0.1545, 0.2303, 0.8596], ["O", 0.7661, 0.579, 0.7702], ["Si", 0.5196, 0.2428, 0.9434], ["Tb", 0.7768, 0.7601, 0.7961], ["O", 0.3289, 0.1637, 0.6477], ["O", 0.1667, 0.8338, 0.6478], ["Si", 0.3415, 0.5108, 0.9501], ["O", 0.3356, 0.5902, 0.7686], ["O", 0.5793, 0.0877, 0.7579], ["O", 0.4607, 0.8482, 0.8994], ["O", 0.8046, 0.1678, 0.7195], ["Si", 0.4815, 0.7228, 0.7857], ["Tb", 0.5878, 0.0921, 0.8098], ["Tb", 0.3561, 0.9758, 0.7324], ["O", 0.027, 0.879, 0.8127], ["Si", 0.8351, 0.5031, 0.6652], ["O", 0.2349, 0.8709, 0.8777], ["Tb", 0.6559, 0.6721, 0.6777], ["Tb", 0.2317, 0.8059, 0.8223], ["O", 0.4938, 0.3706, 0.7512], ["O", 0.4314, 0.8345, 0.7974], ["O", 0.1895, 0.3646, 0.9618], ["O", 0.575, 0.161, 0.7038], ["O", 0.3314, 0.6318, 0.6472], ["O", 0.6583, 0.316, 0.9656]]}, "definitions": "The barrier for holes is the channel's valence edge less the insulator's, and that for electrons is the insulator's conduction edge less the channel's. By our own rule, the glass's valence edge passes over one filled level for every 20 anions, which in oxides usually puts it 0.2 to 0.7 eV under the highest, and with nitrogen can put it further. Its conduction edge passes over up to as many empty levels that are spread over fewer than ten atoms.", "run_times": ["r²SCAN and HSE06 on the channel's crystal in our DFT code (8 atoms): 8 s on 16 vCPUs (Intel Xeon).", "melt, quench and vibrations of the glass with PET-MAD, 6 runs (108 atoms): 1,714 to 2,424 s each on 4 vCPUs (AMD EPYC).", "r²SCAN relaxation of the glass in our DFT code, 6 runs (108 atoms): 284 to 584 s each on 16 vCPUs (Intel Xeon).", "levels of the glass in our DFT code, once with HSE06 and twice with dielectric-dependent PBE0, 6 runs (108 atoms): 328 to 396 s each on 16 vCPUs (Intel Xeon).", "melt and quench of the insulator on the channel with PET-MAD, 10 runs (280 atoms): 717 to 1,621 s each on 16 vCPUs (AMD EPYC, Intel Xeon).", "r²SCAN relaxation of the stack in our DFT code, 10 runs (376 atoms): 238 to 366 s each on 16 vCPUs (Intel Xeon)."]}